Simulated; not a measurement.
{"formula": "BaAgAuTe2", "space_group": "Cmme", "property": "refractive index and optical absorption", "method": {"name": "r²SCAN+rVV10 by independent particles, moved to HSE06's gap, without excitons, local fields, phonons or spin–orbit coupling", "program": "dft", "known_error": "In our tests on 54 crystals with direct gaps over 1.2 eV, it missed the refractive index measured below the gap by 3% on average, while Abbe numbers were about a quarter too high, and absorption near the edge was often only half the measured."}, "notes": ["If p, d or f levels of Au and Te form a band edge, spin–orbit coupling mixes them, which can brighten a weak or forbidden transition, though not one that parity forbids, and can shrink the spread between polarisations.", "The onsets share the error of HSE06's gap. In our tests on 80 compounds of Cu or Ag, HSE06 missed the measured gap by 0.35 eV on average, and was usually too narrow.", "Coordinates of k are in the reciprocal axes of the conventional cell.", "The remaining notes are on the crystal's structure and ground state.", "r²SCAN+rVV10 puts Cu's and Ag's filled d levels too high, so such a compound's gap is typically 0.6 to 1.1 eV too narrow, and can close."], "caution": "Some of these results are doubtful; see the notes after them.", "structure": {"cell": {"a": 6.243, "b": 15.348, "c": 6.204}, "sites": [["Ag", "4a", 0.25, 0, 0], ["Ba", "4g", 0, 0.25, 0.2598], ["Au", "4d", 0, 0, 0.5], ["Te", "8m", 0, 0.1314, 0.7621]], "relaxed_in": "r²SCAN+rVV10", "starting_structure": "a calculated one from the Alexandria database"}, "values": {"refractive_index_at_long_wavelengths": 3.03, "electronic_permittivity": 9.21, "refractive_index_at_589_nm": 3.52, "refractive_index_at_589_nm_by_polarisation": {"along a": 3.26, "along b": 3.84, "along c": 3.47}, "birefringence_at_long_wavelengths": 0.484, "birefringence_at_589_nm": 0.581, "abbe_number": null, "onset_of_direct_absorption_at_1_per_μm_eV": 1.48, "onset_above_band_gap_eV": 0.36, "onset_of_direct_absorption_at_10_per_μm_eV": 2.31, "direct_absorption_at_589_nm_per_μm": 6.4, "efficiency_of_an_ideal_solar_cell_0.5_μm_thick_by_direct_absorption_percent": 21.9}, "ground_state": {"method": "r²SCAN+rVV10", "program": "dft", "energy_above_hull_meV_per_atom": 93, "magnetic_order": "none"}, "notes_on_the_results": {"notes": ["Every transition is moved up by 0.39 eV, which makes the least direct gap 1.40 eV, as in HSE06. The band gap in HSE06 is 1.12 eV, and without phonons nothing is absorbed between the two.", "The transition across r²SCAN+rVV10's least direct gap, at a point near k = (0.37, 1, 0.5), is forbidden or nearly so: its Kane energy 2|p|²/m is under 0.01 eV. The first transition at that point whose mean Kane energy is 1 eV or more lies 0.24 eV higher.", "Some polarisation reaches 1 per μm at 1.45 eV, and at 2.06 eV all of them do, a spread of 0.61 eV. By axis, it is first reached at 1.91 eV along a, 1.45 eV along b and 2.06 eV along c.", "Up to 8 eV, the mean ε₂, smoothed by 0.1 eV, has a peak of 13 at 4.5 eV.", "Light of 589 nm lies above the direct gap, so the index there is the real part of a complex one, which we haven't tested and which can change fast with the wavelength. The mean index rises by 0.2064 from 656 to 486 nm, for an Abbe number of 12.2, which doesn't count, since the crystal absorbs at or near those wavelengths.", "Sunlight (AM1.5G) offers 43.8 mA/cm² above the band gap of 1.12 eV, of which a film 500 nm thick on a mirror, with no reflection at its front, absorbs 29.2 by direct transitions. With only the radiative loss of a perfect absorber with that gap, a film's efficiency would be 21.9%.", "Spin–orbit coupling, which is left out, narrows the least direct gap by 0.13 eV, and may move the onsets by as much."]}, "run_times": {"this_property": ["HSE06 single point with band energies (10 atoms, 75 k-points, bands at 9 k-points): 37 s on 16 vCPUs (AMD EPYC).", "HSE06 single point (10 atoms, 75 k-points): 21 s on 16 vCPUs (AMD EPYC).", "r²SCAN+rVV10 single point with independent-particle optics (10 atoms, 120 k-points, 60-point k-mesh for the optics, 143 bands, k·p interpolation between the k-points): 72 s on 4 vCPUs (AMD EPYC).", "r²SCAN+rVV10 single point with independent-particle optics (10 atoms, 120 k-points, 1 k-point for the optics, 27 empty bands): 41 s on 4 vCPUs (AMD EPYC).", "Together these used 23 vCPU-minutes."]}}